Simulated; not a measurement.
{"fragment": "AlH2(N(CH3)2)", "formula": "AlC2H8N", "face": "RuAl(100)", "about": "Part of a network of reactions for the thermal atomic layer deposition of RuAl on itself. The slab was cut from the crystal at rev-vdW-DF2's lattice (a = 2.993 Å), and is 8.8 Å thick, with its lowest 57% of atoms held and Al outermost. In rev-vdW-DF2 it had the lowest surface energy of 8 endings of 5 low-index faces that aren't polar, each in its smallest cell, at chemical potentials midway between those of the film's equilibria with its two neighbouring solids. In rev-vdW-DF2's tests of this slab with Cl, CO and an adatom, a finer k-mesh than the energies' moved an energy of adsorption by up to 0.02 eV (0.9%), a wider cell (where the site was the same) by 0.02 eV (0.9%), and more held layers by 0.02 eV (1.2%), where the percentages are of those energies' mean size.", "method": "Plane-wave PAW DFT. rev-vdW-DF2 made the structures and vibrations, from starts that learned potentials proposed, and r²SCAN+rVV10, optB88-vdW and RPBE are single points on those structures. optB88-vdW is close kin to rev-vdW-DF2, so their agreement shows little, and RPBE has no dispersion, so it binds large fragments too weakly. A star marks what is adsorbed. Each fragment is alone in its cell on a clean face, where a film that grows is crowded and rough. Energies are electronic, with no zero-point energy unless they say so. The slab is Al48Ru36, with its lowest 48 atoms held, in a cell of 1.07 nm² by 27.5 Å, with a dipole correction. Its k-mesh is 2×2 shifted for structures and 3×3 for energies, which are extrapolated from a Gaussian smearing of 0.2 eV. Each energy had a search for lower electronic states. rev-vdW-DF2's also tested for a magnet, and the other methods have spin only where it found one. Free molecules and solids were relaxed in rev-vdW-DF2 too, in cells and meshes of their own, and each method has one cutoff for them and the slab. Atoms count as bonded within 1.22 times the sum of their covalent radii plus 0.1 Å, and hollows of different stacking aren't told apart. Wavenumbers are with the slab held still, so by the reduced mass the stretch of a bond to one of its atoms is too low, by up to about half where that atom is much the lighter.", "search": "The learned potential PET-MAD relaxed 112 starts, which were made by docking it at random sites. It then tried 64 changes to the lowest. Another learned potential relaxed 144 more starts. DFT relaxed 3 of the proposed structures.", "known_errors": ["Against 9 binding energies of H, O and small molecules on Ru, Rh and Ir, derived from measurements, the mean absolute error was 0.33 eV (29% of the mean size) in rev-vdW-DF2, 0.49 (43%) in r²SCAN+rVV10, 0.33 (29%) in optB88-vdW and 0.29 (25%) in RPBE. In rev-vdW-DF2, all of them were too strong. RPBE's error is mostly that of NH₃ and two alkanes, which it binds too weakly or not at all. In rev-vdW-DF2, 7 differences between them of over 0.2 eV (0.61 on average) were 25% off, and 100% had the right sign. So rev-vdW-DF2 missed our pass mark (0.2 eV and 25%, with differences under 50% off and 85% right in sign). Trends between faces are barely tested. No measured case had a halogen, a precursor or a large ligand, or was on Mo or a compound.", "In all 26 whole reactions that were checked against tabulated enthalpies (of metal halides, carbonyls and RuO₄), all four methods put the way from the gaseous precursor to the film too far uphill, by a mean 1.6 to 1.9 eV a molecule (47% to 57% of the mean size). Their spread doesn't show this error, and how it's shared among the steps is unknown.", "A random 75 early fragments were searched again, about three times as hard and from another seed. In rev-vdW-DF2 that found a state over 0.1 eV lower (3% of a mean formation energy) in 6 of them, by at most 0.8 eV. The larger ones among them had had about 50 to 65 starts on PET-MAD, where later ones have 112."], "first_starts_that_became_something_else_on_PET-MAD": {"AlH(N(CH3)2)* + H*": 27}, "adsorption_energy_eV": {"reaction": "AlH2(N(CH3)2)(g) → AlH2(N(CH3)2)*", "rev-vdW-DF2": -2.71, "r²SCAN+rVV10": -2.96, "optB88-vdW": -2.72, "RPBE": -1.81, "range": "1.15 eV, 45% of their mean size (0.25 eV without RPBE)", "signs": "agree"}, "formation_energy_eV": {"reaction": "Al(solid) + 2 CH4(g) + NH3(g) → AlH2(N(CH3)2)* + 1.5 H2(g)", "rev-vdW-DF2": -0.34, "r²SCAN+rVV10": -0.22, "optB88-vdW": -0.57, "RPBE": 0.95, "range": "1.52 eV, 292% of their mean size (0.35 eV without RPBE)", "signs": "differ, but only by RPBE's"}, "desorption": {"about": "Whole, by detailed balance with an ideal gas, assuming that every collision sticks with no barrier, on 15 sites a nm². It may react sooner. The adsorbate's atoms vibrate harmonically on a rigid slab, with imaginary modes and those under 50 cm⁻¹ raised to that, which understates the entropy of what is loosely bound.", "°C": [200, 300, 400], "rev-vdW-DF2_zero_point_change_on_adsorbing_eV": 0.06, "free_energy_of_adsorption_at_10_Pa_eV": {"rev-vdW-DF2": [-1.28, -0.99, -0.71], "r²SCAN+rVV10": [-1.53, -1.25, -0.96], "optB88-vdW": [-1.29, -1.0, -0.72], "RPBE": [-0.38, -0.1, 0.19]}, "log10_rate_constant_per_s": {"rev-vdW-DF2": [-9.7, -4.8, -1.4], "r²SCAN+rVV10": [-12.4, -7.0, -3.3], "optB88-vdW": [-9.8, -4.9, -1.5], "RPBE": [-0.1, 3.1, 5.3], "range": [12.3, 10.1, 8.6], "range_without_RPBE": [2.7, 2.2, 1.9]}}, "in_rev-vdW-DF2": {"bonded": "Al to 4 Al and 1 Ru; N to 1 Al; H to 1 Al", "bonds_to_the_slab_Å": {"Al1–Al(s)": [2.58, 2.71, 2.86, 3.01], "Al1–Ru(s)": [2.62], "N6–Al(s)": [2.02], "H11–Al(s)": [1.77]}, "own_bonds_Å": {"Al1–N6": 1.96, "C2–N6": 1.48, "N6–C7": 1.48, "Al1–H11": 1.75, "Al1–H12": 1.61}, "bader_charge_e": -0.43, "bader_charges_e": {"Al1": 2.07, "C2": 0.3, "N6": -1.5, "C7": 0.3}, "work_function_eV": {"clean": 3.36, "with_it": 3.4}, "d_band_centre_of_the_bonded_atoms_when_clean_eV": -1.24, "largest_move_of_a_slab_atom_Å": 0.37, "wavenumbers_cm-1": "86 114 148 196 213 237 246 261 284 316 421 461 513 538 703 902 1026 1075 1100 1137 1209 1267 1289 1382 1410 1415 1435 1437 1450 1765 2875 2879 2933 2937 2976 3004", "poses_and_their_eV_above_it_on_the_structures_mesh": [["Al to 4 Al and 1 Ru; N to 1 Al; H to 1 Al", 0.0], ["Al to 4 Al and 1 Ru; N to 1 Al; H to 1 Al", 0.04], ["Al to 4 Al and 1 Ru; N to 1 Al; H to 1 Al (×2)", 0.17]], "structure_Å": "Al1 0.00 0.00 1.72; C2 2.65 -0.33 2.95; H3 3.69 0.03 2.99; H4 2.28 -0.45 3.99; H5 2.64 -1.32 2.46; N6 1.80 0.61 2.20; C7 1.79 1.90 2.92; H8 1.14 2.63 2.42; H9 2.81 2.34 2.95; H10 1.44 1.77 3.96; H11 0.29 -1.72 1.89; H12 -1.11 0.34 2.83; Ru(s) -0.08 0.23 -0.89; Al(s) -2.29 -0.19 0.01; Al(s) 0.36 -2.01 0.14; Al(s) 2.13 0.70 0.21; Al(s) -0.54 2.42 0.01"}, "run_times": ["a search for a fragment's poses with the learned potential PET-MAD (96 atoms): 619 s on 16 vCPUs (AMD EPYC).", "relaxations with a learned potential, and not DFT (96 atoms): 23 s on one shared H100.", "rev-vdW-DF2 relaxation of a slab, 4 runs (84 to 96 atoms): 28 to 187 s each on 16 vCPUs (AMD EPYC).", "rev-vdW-DF2 single point on a slab, with a search for lower electronic states, 3 runs (84 to 96 atoms): 16 to 239 s each on 16 vCPUs (AMD EPYC).", "r²SCAN+rVV10 single point on a slab, with a search for lower electronic states, 2 runs (84 to 96 atoms): 105 to 221 s each on 16 vCPUs (AMD EPYC).", "optB88-vdW single point on a slab, with a search for lower electronic states, 2 runs (84 to 96 atoms): 30 to 70 s each on 16 vCPUs (AMD EPYC).", "RPBE single point on a slab, with a search for lower electronic states, 2 runs (84 to 96 atoms): 25 to 46 s each on 16 vCPUs (AMD EPYC).", "rev-vdW-DF2 force constants of an adsorbate by finite differences in the DFT code, 2 runs (96 atoms): 648 to 716 s each on 16 vCPUs (AMD EPYC)."]}